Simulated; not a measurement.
{"formula": "Ca5RhAg4", "space_group": "P4/mmm", "property": "electric field gradients and quadrupole couplings", "method": {"name": "r²SCAN", "program": "dft", "known_error": "In our tests on 74 crystals, 83 quadrupole couplings of various elements lay typically 10% from the measured ones, and within 25% four times in five, though small ones can be far off."}, "notes": ["The gradients are for atoms at rest. Vzz is the tensor's principal value of largest size. A coupling is the size of eQVzz/h, for the isotope's tabulated quadrupole moment Q (Stone, IAEA, INDC(NDS)-0833, 2021). A site's number counts its element's sites in the structure's order."], "caution": "Some of these results are doubtful; see the notes after them.", "values": {"sites": {"Ca1": {"Vzz_1e21_V_per_m2": -0.68, "asymmetry": 0.0, "Vzz_axis": "along c", "isotope": "43Ca", "quadrupole_coupling_size_MHz": 0.672, "highest_NQR_line_MHz": 0.144}, "Ca2": {"Vzz_1e21_V_per_m2": -0.55, "asymmetry": 0.0, "Vzz_axis": "along c", "isotope": "43Ca", "quadrupole_coupling_size_MHz": 0.544, "highest_NQR_line_MHz": 0.117}, "Ca3": {"Vzz_1e21_V_per_m2": 0.76, "asymmetry": 0.0, "Vzz_axis": "along c (towards a neighbouring Ca)", "isotope": "43Ca", "quadrupole_coupling_size_MHz": 0.747, "highest_NQR_line_MHz": 0.16}, "Rh": {"Vzz_1e21_V_per_m2": 1.26, "asymmetry": 0.0}, "Ag1": {"Vzz_1e21_V_per_m2": 1.35, "asymmetry": 0.0}, "Ag2": {"Vzz_1e21_V_per_m2": -1.94, "asymmetry": 0.0}}}, "structure": {"cell": {"a": 3.581, "c": 18.561}, "sites": [["Ca", "1a", 0, 0, 0], ["Ca", "2g", 0, 0, 0.2047], ["Ca", "2g", 0, 0, 0.4133], ["Rh", "1d", 0.5, 0.5, 0.5], ["Ag", "2h", 0.5, 0.5, 0.1024], ["Ag", "2h", 0.5, 0.5, 0.3088]], "relaxed_in": "r²SCAN", "starting_structure": "a calculated one from the Alexandria database"}, "ground_state": {"method": "r²SCAN", "program": "dft", "energy_above_hull_meV_per_atom": 37, "magnetic_order": "none"}, "notes_on_the_results": {"notes": ["At Ca1, a coarser mesh of k-points changes the gradient by 7%.", "At Ca2, a coarser mesh of k-points changes the gradient by 12%.", "At Rh, Ag1 and Ag2, a coarser mesh of k-points may change the gradient by up to a quarter, or by 0.04 × 10²¹ V/m² where it is small."]}, "run_times": {"this_property": ["r²SCAN single point with electric field gradients, 2 runs (10 atoms): 12 s (784 k-points) and 18 s (1,734 k-points) on 16 vCPUs (AMD EPYC)."]}}